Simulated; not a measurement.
{"film": "amorphous TiO₂", "guest": "Os", "method": "Plane-wave PAW DFT in our DFT code, at Γ, in fixed periodic cells with one added atom of the guest. Many starts were proposed by a learned potential, and r²SCAN found every structure here, with a cutoff of 330 eV, coarse grids and a held total spin. Energies are single points at those structures, with a free spin and the program's search for lower electronic states, in r²SCAN, r²SCAN+rVV10 and PBEsol at 570 eV, and in HSE06 and DD-PBE0 at 510 eV. (The cutoffs are smooth, and the program's warnings quote their upper ends, 10% higher.) Another method may prefer another site, spin or path than r²SCAN's. DD-PBE0 is PBE0 with 1/ε∞ of exact exchange, here 0.18. A full shell with a wide gap was tested for a magnetic state only in r²SCAN. There is no spin–orbit coupling, and no thermal or zero-point term. A cell's highest filled and lowest empty Kohn–Sham levels are given where they lie at the guest, shifted for its images, which can put them outside the gap.", "cells": "The film is modelled by 6 periodic cells, with no surface, which were chosen from 8 for a low energy and a wide gap. First the learned potential PET-MAD-S 1.6 quenched them from the melt at a median rate of about 50 K/ps, with springs to keep hot anions from pairing. r²SCAN, in an earlier build of our DFT code, then aged each by keeping whichever of over 100 local disturbances lowered it, and r²SCAN+rVV10 relaxed it to zero stress. This record uses 3 of them.", "check_against_measurements": "We found no measured energy of solution or charge level to check these against. Ten ions' bonds in silica, two silicate glasses and As₂Se₃ were a mean of 3.7% from those in X-ray absorption, and mostly too long, which missed our mark of 3%. The measured ions have compensating charges nearby, which these lack, and six are in a glass of another composition.", "known_errors": "Cells scatter by a median 0.14 eV, and in 10 trials another seed's first search moved the stablest energy by a mean of 0.15 eV (each about 6% of a typical one), and at worst by 0.65 eV. In cells four times as large, 9 energies at charge +1 moved by a mean of 0.02 eV (about 1%), 16 at +2 by 0.10 eV (2%), and 10 at higher charges by 0.25 eV (5%), and at worst by 0.53 eV. About a tenth of charged sites have a potential that is centred away from the guest, and can be further off. VASP's r²SCAN, at the same structures, differed from 21 energies of solution by a mean of 0.04 eV (1.5%). A search twice as hard found a site over 0.1 eV lower for 16 of 81 charges, and ended that much higher for 3. Real films have rarer and deeper sites, and other defects, than a few small cells do, and their density may differ.", "film_alone": {"atoms_in_a_cell": {"O": 72, "Ti": 36}, "density_g_per_cm3": 3.83, "r²SCAN_permittivity_at_Γ_as_a_median_of_three_cells": {"static": 33.0, "optical": 5.44}, "gap_at_Γ_eV": {"r²SCAN": 3.01, "r²SCAN+rVV10": 3.01, "PBEsol": 2.63, "HSE06": 4.2, "DD-PBE0": 4.3}}, "definitions": "An energy of solution is that of moving one atom from its own crystal (hcp Os, relaxed in each semilocal method on a dense mesh), or from the vacuum, to the lowest site found in a cell. Any electrons go to or from the middle of that method's gap. A real contact sets another Fermi level, and each eV higher adds the charge × 1 eV, so a negative energy needn't mean that the metal dissolves. A charge is the whole cell's, and needn't be the guest's oxidation state. Its images are corrected by Kumagai and Oba's scheme. Charges from −1 to +4 were tried. A learned potential relaxed over 100 starts in a cell, in its voids and its bonds, and at each charge r²SCAN relaxed the lowest few and some others. In cell 1 r²SCAN also started from low sites found there for Ti, Sn and Co. In cell 2 r²SCAN also started from low sites found there for Ag, Sb and Au. In cell 3 r²SCAN also started from low sites found there for Mo, Ru and Co. The guest replaces no atom, so a slow reaction with the film could end lower. A charge has values only if r²SCAN leaves no loose electron, hole or spin in the film in at least half of the cells, though the film's own bonds may take up or give a pair of electrons. A level under 0 or over the gap lies in a band. Two of the film's atoms count as bonded up to 0.33 Å over their covalent radii's sum, unless both are Si, Ge, B or P and they share two or more N, O or C neighbours. A bond is listed as broken or made only if their distance also changes by over 0.5 Å, and a metal's contacts with metals, Si or Ge aren't listed.", "stablest_charge_at_mid-gap": {"r²SCAN": "+4", "r²SCAN+rVV10": "+4", "PBEsol": "+4", "HSE06": "+4", "DD-PBE0": "+4"}, "its_mean_energy_of_solution_eV": {"from_its_crystal": {"r²SCAN": -0.5, "r²SCAN+rVV10": -0.56, "PBEsol": 0.02}, "from_the_free_atom": {"r²SCAN": -8.59, "r²SCAN+rVV10": -9.12, "PBEsol": -9.44, "HSE06": -8.39, "DD-PBE0": -8.29}}, "references'_moments_μB": {"the_free_atom": 4.0}, "mean_charge_levels_over_the_valence_edge_eV": {"r²SCAN": {"+4/+3": 2.06, "+3/+2": 2.3, "+2/0": 2.67}, "r²SCAN+rVV10": {"+4/+3": 2.05, "+3/+2": 2.29, "+2/0": 2.67}, "PBEsol": {"+4/+3": 1.66, "+3/+2": 1.89, "+2/0": 2.37}, "HSE06": {"+4/+3": 2.84, "+3/+2": 3.06, "+2/0": 3.43}, "DD-PBE0": {"+4/+3": 2.79, "+3/+2": 3.01, "+2/0": 3.41}}, "methods_agree_on": {"the_stablest_charge": true, "the_sign_from_its_crystal": false, "the_sign_from_the_free_atom": true}, "by_charge": {"0": {"mean_from_its_crystal_eV": {"r²SCAN": 3.19, "r²SCAN+rVV10": 3.11, "PBEsol": 3.04}, "mean_from_the_free_atom_eV": {"r²SCAN": -4.9, "r²SCAN+rVV10": -5.45, "PBEsol": -6.42, "HSE06": -4.04, "DD-PBE0": -4.26}, "r²SCAN_lowest_sites": {"cell 1": {"from_its_crystal_eV": 3.2, "film's_bonds_changed": {"made": {"Ti–O": 1}}, "neighbours_Å": "O 1.97, O 2.02, O 2.06, O 2.07, Ti 2.46, Ti 2.48", "guest's_Bader_charge_e": 0.67, "cell's_moment_μB": 0, "highest_filled_level": {"over_the_film's_valence_edge_eV": 1.8, "share_on_the_guest": 0.6}, "atoms_within_3.6_Å_of_the_guest_xyz": "O 1.60 1.11 -0.30; O 0.49 0.42 1.92; O -0.72 -0.36 -1.90; O -1.46 -1.09 0.99; Ti 0.77 0.98 -2.12; Ti -2.34 0.68 0.48; Ti 2.37 -0.08 1.36; Ti 0.25 -2.03 -2.02; O -2.06 2.06 -0.78; O -1.76 1.38 2.03; O 1.74 -0.51 -2.63; Ti -1.01 -0.37 3.05; O 1.65 -2.70 -0.90; O 2.30 -1.82 1.68; O -0.36 3.36 0.59; O -1.02 -3.12 -0.99; O 0.65 2.93 -1.85; Ti 1.45 3.24 0.05"}, "cell 2": {"from_its_crystal_eV": 3.2, "film's_bonds_changed": "none", "neighbours_Å": "O 1.98, O 2.01, O 2.03, O 2.05", "guest's_Bader_charge_e": 0.75, "cell's_moment_μB": 0, "highest_filled_level": {"over_the_film's_valence_edge_eV": 1.99, "share_on_the_guest": 0.55}, "atoms_within_3.6_Å_of_the_guest_xyz": "O 0.01 -1.88 0.61; O -0.30 1.96 -0.35; O 2.01 -0.12 -0.22; O -2.04 -0.23 0.02; Ti 1.70 1.88 -0.58; Ti -1.97 1.37 1.01; Ti 0.30 -1.18 2.41; Ti -1.70 -2.17 -0.29; O -1.43 0.02 2.61; O 1.49 1.04 -2.36; O 1.73 2.33 1.33; O 0.89 0.59 3.19; Ti 2.52 -0.57 -2.18; O 2.19 -1.12 2.34"}, "cell 3": {"from_its_crystal_eV": 3.17, "film's_bonds_changed": "none", "neighbours_Å": "O 2.00, O 2.02, O 2.03, O 2.05, Ti 2.52, O 2.52, Ti 2.63", "guest's_Bader_charge_e": 0.86, "cell's_moment_μB": 0, "highest_filled_level": {"over_the_film's_valence_edge_eV": 2.07, "share_on_the_guest": 0.63}, "atoms_within_3.6_Å_of_the_guest_xyz": "O -1.37 -1.44 0.23; O 1.18 1.50 -0.67; O -1.69 1.08 -0.30; O 1.49 -1.24 0.68; Ti -2.06 -0.53 -1.35; O 0.35 0.15 2.49; Ti 0.54 0.63 -2.49; Ti 2.62 0.27 -0.08; O 2.08 -0.56 -2.03; O -1.13 -0.28 -2.94; Ti 0.67 -1.64 2.77; O -0.41 2.38 -2.36; Ti -2.67 -1.39 1.55; O 2.75 1.14 1.67; Ti 0.69 3.31 -1.02; O -2.90 0.54 2.02; O -0.88 -2.59 2.34"}}}, "+2": {"mean_from_its_crystal_eV": {"r²SCAN": 0.85, "r²SCAN+rVV10": 0.78, "PBEsol": 0.94}, "mean_from_the_free_atom_eV": {"r²SCAN": -7.24, "r²SCAN+rVV10": -7.78, "PBEsol": -8.52, "HSE06": -6.7, "DD-PBE0": -6.78}, "r²SCAN_lowest_sites": {"cell 1": {"from_its_crystal_eV": 0.96, "charge_correction_in_that_eV": 0.11, "film's_bonds_changed": {"broken": {"Ti–O": 3}, "made": {"Ti–O": 3}}, "neighbours_Å": "O 2.00, O 2.04, O 2.05, O 2.07, O 2.11, O 2.21", "guest's_Bader_charge_e": 1.49, "cell's_moment_μB": 0, "highest_filled_level": {"over_the_film's_valence_edge_eV": 1.65, "share_on_the_guest": 0.54}, "atoms_within_3.6_Å_of_the_guest_xyz": "O 1.61 0.83 -0.86; O 0.20 1.50 1.36; O -1.60 -0.52 1.16; O 1.63 -1.11 0.63; O -0.23 -1.75 -1.16; O -1.04 1.45 -1.29; Ti -1.54 -2.15 0.22; Ti -1.06 2.58 0.41; Ti 0.88 2.07 -2.02; Ti 1.00 -1.45 -2.47; O 0.42 0.26 -3.06; Ti 1.18 -2.05 2.09; Ti 3.31 0.01 -0.21; O -0.47 -2.81 1.71; O -2.78 1.72 0.72; O 1.15 -0.52 3.14; O 0.43 3.33 -0.66; Ti 1.55 1.50 2.66; O 2.66 -1.41 -1.81; O 3.06 0.71 1.73"}, "cell 2": {"from_its_crystal_eV": 0.72, "film's_bonds_changed": {"broken": {"Ti–O": 12}, "made": {"Ti–O": 9}}, "neighbours_Å": "O 1.95, O 2.00, O 2.04, O 2.06, O 2.09, O 2.17", "guest's_Bader_charge_e": 1.59, "cell's_moment_μB": 0, "highest_filled_level": {"over_the_film's_valence_edge_eV": 2.04, "share_on_the_guest": 0.47}, "atoms_within_3.6_Å_of_the_guest_xyz": "O -0.31 -1.62 1.04; O -1.08 0.86 1.44; O -1.51 -0.66 -1.21; O 0.35 1.80 -0.93; O 0.92 -1.06 -1.55; O 1.46 0.84 1.37; Ti -2.47 0.32 0.28; Ti 1.08 0.83 -2.27; O -2.30 1.84 -0.87; Ti 0.05 1.94 2.54; Ti -1.16 -2.59 -1.74; Ti -1.04 3.16 -0.41; O 3.09 -1.22 0.48; O 2.88 0.52 -1.66; O 0.18 3.19 1.14; Ti 2.74 -1.49 -1.45; O -0.73 1.09 -3.21; Ti -0.13 -3.34 1.27; Ti 3.20 0.47 1.53"}, "cell 3": {"from_its_crystal_eV": 0.87, "charge_correction_in_that_eV": 0.12, "film's_bonds_changed": {"broken": {"Ti–O": 52}, "made": {"Ti–O": 50}}, "neighbours_Å": "O 1.99, O 2.01, O 2.04, O 2.07, O 2.12, O 2.14", "guest's_Bader_charge_e": 1.67, "cell's_moment_μB": 0, "highest_filled_level": {"over_the_film's_valence_edge_eV": 2.05, "share_on_the_guest": 0.6}, "atoms_within_3.6_Å_of_the_guest_xyz": "O -1.17 -1.25 1.02; O 1.23 -0.42 1.53; O 0.45 -1.95 -0.43; O -1.09 1.70 0.47; O -0.99 0.55 -1.79; O 1.19 1.56 -0.85; Ti -0.56 2.47 -1.19; Ti 2.16 -1.87 0.53; O -0.75 0.39 3.05; O -2.28 -1.69 -1.52; O 2.76 -1.33 -1.34; Ti -0.49 -3.05 1.31; Ti -0.77 -2.87 -1.75; O -3.13 0.21 1.61; Ti -2.12 -1.01 2.63; Ti -2.52 1.92 1.68"}}}, "+3": {"mean_from_its_crystal_eV": {"r²SCAN": 0.06, "r²SCAN+rVV10": -0.01, "PBEsol": 0.37}, "mean_from_the_free_atom_eV": {"r²SCAN": -8.03, "r²SCAN+rVV10": -8.57, "PBEsol": -9.09, "HSE06": -7.66, "DD-PBE0": -7.64}, "r²SCAN_lowest_sites": {"cell 1": {"from_its_crystal_eV": 0.39, "charge_correction_in_that_eV": 0.28, "film's_bonds_changed": {"broken": {"Ti–O": 4}, "made": {"Ti–O": 3}}, "neighbours_Å": "O 1.94, O 2.00, O 2.03, O 2.04, O 2.06, O 2.17", "guest's_Bader_charge_e": 1.79, "cell's_moment_μB": 1.0, "guest's_Hirshfeld_moment_μB": 0.72, "highest_filled_level": {"over_the_film's_valence_edge_eV": 1.44, "share_on_the_guest": 0.52}, "lowest_empty_level": {"over_the_film's_valence_edge_eV": 2.33, "share_on_the_guest": 0.45}, "atoms_within_3.6_Å_of_the_guest_xyz": "O 1.60 0.75 -0.80; O 0.15 1.40 1.41; O -1.58 -0.68 1.07; O -0.41 -1.73 -0.99; O 1.53 -1.21 0.68; O -1.10 1.34 -1.30; Ti -1.15 2.45 0.43; Ti 0.81 1.97 -1.98; O 0.39 0.03 -2.97; Ti 0.81 -1.69 -2.36; Ti -1.82 -2.46 0.38; Ti 1.14 -2.21 2.11; Ti 3.27 -0.10 -0.16; O 0.38 3.20 -0.63; O -2.82 1.53 0.74; Ti 1.53 1.35 2.73; O 1.11 -0.69 3.18; O 2.50 -1.53 -1.82; O -0.51 -2.97 1.73; O 3.02 0.56 1.77"}, "cell 2": {"from_its_crystal_eV": -0.13, "charge_correction_in_that_eV": 0.09, "film's_bonds_changed": {"broken": {"Ti–O": 12}, "made": {"Ti–O": 9}}, "neighbours_Å": "O 1.89, O 2.00, O 2.01, O 2.02, O 2.11, O 2.11", "guest's_Bader_charge_e": 1.83, "cell's_moment_μB": 1.0, "guest's_Hirshfeld_moment_μB": 0.67, "highest_filled_level": {"over_the_film's_valence_edge_eV": 1.59, "share_on_the_guest": 0.42}, "lowest_empty_level": {"over_the_film's_valence_edge_eV": 2.48, "share_on_the_guest": 0.35}, "atoms_within_3.6_Å_of_the_guest_xyz": "O -0.26 -1.54 1.06; O -1.11 0.88 1.42; O -1.50 -0.60 -1.19; O 0.27 1.74 -0.98; O 0.91 -1.00 -1.61; O 1.42 0.85 1.31; Ti -2.53 0.37 0.29; Ti 1.11 0.87 -2.35; O -2.33 1.87 -0.88; Ti 0.03 2.00 2.53; O 3.08 -1.18 0.44; Ti -1.19 -2.54 -1.82; O 2.86 0.57 -1.71; O 0.19 3.21 1.07; Ti -1.06 3.20 -0.43; Ti 2.73 -1.46 -1.49; O -0.74 1.15 -3.25; Ti 3.19 0.51 1.48; Ti -0.11 -3.33 1.26; O -0.51 -3.48 -0.59"}, "cell 3": {"from_its_crystal_eV": -0.09, "charge_correction_in_that_eV": 0.28, "film's_bonds_changed": {"broken": {"Ti–O": 50}, "made": {"Ti–O": 51}}, "neighbours_Å": "O 1.96, O 1.97, O 2.02, O 2.06, O 2.10, O 2.14", "guest's_Bader_charge_e": 1.89, "cell's_moment_μB": 1.0, "guest's_Hirshfeld_moment_μB": 0.85, "highest_filled_level": {"over_the_film's_valence_edge_eV": 1.74, "share_on_the_guest": 0.52}, "atoms_within_3.6_Å_of_the_guest_xyz": "O 1.33 -0.44 1.37; O -1.11 -1.28 1.01; O -1.08 1.66 0.42; O 0.51 -1.95 -0.43; O -0.92 0.52 -1.81; O 1.21 1.55 -0.85; Ti -0.52 2.49 -1.25; O -0.65 0.31 3.04; O -2.21 -1.71 -1.55; Ti 2.39 -2.01 0.72; Ti -0.41 -3.07 1.27; Ti -0.66 -2.85 -1.72; O 2.88 -1.37 -1.20; O -3.08 0.15 1.60; Ti -2.06 -1.06 2.64; Ti -2.50 1.89 1.66"}}}, "+4": {"mean_from_its_crystal_eV": {"r²SCAN": -0.5, "r²SCAN+rVV10": -0.56, "PBEsol": 0.02}, "mean_from_the_free_atom_eV": {"r²SCAN": -8.59, "r²SCAN+rVV10": -9.12, "PBEsol": -9.44, "HSE06": -8.39, "DD-PBE0": -8.29}, "r²SCAN_lowest_sites": {"cell 1": {"from_its_crystal_eV": -0.09, "charge_correction_in_that_eV": 0.4, "film's_bonds_changed": {"broken": {"Ti–O": 4}, "made": {"Ti–O": 3}}, "neighbours_Å": "O 1.91, O 1.98, O 2.00, O 2.01, O 2.01, O 2.11", "guest's_Bader_charge_e": 2.08, "cell's_moment_μB": 2.0, "guest's_Hirshfeld_moment_μB": 1.35, "highest_filled_level": {"over_the_film's_valence_edge_eV": 1.27, "share_on_the_guest": 0.51}, "lowest_empty_level": {"over_the_film's_valence_edge_eV": 2.06, "share_on_the_guest": 0.5}, "atoms_within_3.6_Å_of_the_guest_xyz": "O 1.53 0.82 -0.80; O -1.59 -0.62 0.99; O 0.14 1.45 1.37; O 1.48 -1.18 0.68; O -0.40 -1.69 -1.02; O -0.96 1.44 -1.21; Ti -1.17 2.58 0.47; Ti 0.85 -1.59 -2.40; O 0.37 0.10 -3.00; Ti -1.86 -2.43 0.26; Ti 0.83 2.17 -2.02; Ti 1.10 -2.16 2.15; Ti 3.26 -0.01 -0.23; O -2.82 1.62 0.72; O 1.08 -0.60 3.15; Ti 1.52 1.41 2.69; O -0.55 -2.88 1.72; O 0.40 3.34 -0.62; O 2.52 -1.43 -1.83; O 3.00 0.61 1.71"}, "cell 2": {"from_its_crystal_eV": -0.81, "charge_correction_in_that_eV": 0.22, "film's_bonds_changed": {"broken": {"Ti–O": 12}, "made": {"Ti–O": 9}}, "neighbours_Å": "O 1.82, O 1.97, O 2.01, O 2.02, O 2.08, O 2.10", "guest's_Bader_charge_e": 2.07, "cell's_moment_μB": 2.0, "guest's_Hirshfeld_moment_μB": 1.22, "highest_filled_level": {"over_the_film's_valence_edge_eV": 1.28, "share_on_the_guest": 0.43}, "lowest_empty_level": {"over_the_film's_valence_edge_eV": 2.43, "share_on_the_guest": 0.32}, "atoms_within_3.6_Å_of_the_guest_xyz": "O -0.23 -1.48 1.04; O -1.10 1.00 1.29; O 0.36 1.66 -1.07; O -1.48 -0.56 -1.25; O 0.95 -0.85 -1.65; O 1.42 0.89 1.27; Ti -2.57 0.43 0.22; Ti 1.23 1.06 -2.56; O -2.27 1.90 -0.98; Ti 0.09 2.08 2.46; O 3.11 -1.10 0.34; Ti -1.17 -2.46 -1.92; O 0.29 3.25 0.95; Ti -1.01 3.21 -0.50; O -0.43 -3.34 -0.68; Ti 2.75 -1.38 -1.59; O 2.92 0.63 -1.88; Ti 3.21 0.58 1.39; Ti -0.06 -3.39 1.16"}, "cell 3": {"from_its_crystal_eV": -0.6, "charge_correction_in_that_eV": 0.5, "film's_bonds_changed": {"broken": {"Ti–O": 51}, "made": {"Ti–O": 51}}, "neighbours_Å": "O 1.90, O 1.95, O 2.01, O 2.03, O 2.09, O 2.14", "guest's_Bader_charge_e": 2.13, "cell's_moment_μB": 2.0, "guest's_Hirshfeld_moment_μB": 1.42, "highest_filled_level": {"over_the_film's_valence_edge_eV": 1.32, "share_on_the_guest": 0.6}, "lowest_empty_level": {"over_the_film's_valence_edge_eV": 2.1, "share_on_the_guest": 0.4}, "atoms_within_3.6_Å_of_the_guest_xyz": "O 1.36 -0.36 1.27; O -1.09 -1.26 1.01; O -1.05 1.68 0.38; O 0.46 -1.91 -0.53; O -0.92 0.55 -1.80; O 1.19 1.57 -0.85; Ti -0.56 2.58 -1.31; O -0.64 0.33 3.03; O -2.22 -1.69 -1.56; Ti 2.40 -2.01 0.61; Ti -0.43 -3.07 1.25; O 2.86 -1.35 -1.25; O -3.04 0.17 1.57; Ti -0.69 -2.87 -1.77; Ti -2.06 -1.03 2.65; Ti -2.49 1.90 1.64"}}}}, "charges_with_no_value": {"−1": "In r²SCAN an electron lies in the film, away from the guest, in most or all of the cells.", "+1": "In r²SCAN an electron lies in the film, away from the guest, in most or all of the cells."}, "doubts": ["Some of these results are doubtful; see the notes after them."], "notes_on_the_results": {"doubts": ["At charge +2 in cell 3, the state in HSE06 has opposite spins on different atoms, but the structure was found without spin."]}, "run_times": ["the guest's starting places, by geometry alone, 3 runs: 6 to 7 s each on 4 vCPUs (AMD EPYC 9755).", "relaxations with a learned potential, and not DFT, 36 runs (109 atoms): 4 to 21 s each on one shared H100.", "relaxations at each charge, in r²SCAN at the searches' cutoff, in our DFT code, 3 runs (109 atoms): 266 to 325 s each on one H100.", "relaxations at each charge, in r²SCAN at the searches' cutoff, in our DFT code, 13 runs (109 atoms): 687 to 2,333 s each on 4 vCPUs (AMD EPYC 9755).", "single points in r²SCAN, then r²SCAN+rVV10, then PBEsol, with the search for lower states, in our DFT code, 15 runs (108 to 109 atoms): 77 to 838 s each on 8 vCPUs (AMD EPYC, AMD EPYC 9755).", "single points in HSE06, then DD-PBE0, with the search for lower states, in our DFT code, 3 runs (108 atoms): 14 to 15 s each on one H200.", "relaxations of the film with the guest taken out, in r²SCAN at the searches' cutoff, in our DFT code, 6 runs (108 atoms): 147 to 440 s each on 4 vCPUs (AMD EPYC 9755).", "single points in r²SCAN, with the search for lower states, in our DFT code, 6 runs (108 atoms): 81 to 413 s each on 8 vCPUs (AMD EPYC 9755).", "single points in HSE06, then DD-PBE0, with the search for lower states, in our DFT code, 12 runs (109 atoms): 35 to 69 s each on one H100.", "the free atom in r²SCAN, in our DFT code (1 atoms): 30 s on 8 vCPUs (AMD EPYC).", "the free atom in r²SCAN+rVV10, in our DFT code (1 atoms): 38 s on 8 vCPUs (AMD EPYC).", "the free atom in PBEsol, in our DFT code (1 atoms): 22 s on 8 vCPUs (AMD EPYC).", "the free atom in HSE06, in our DFT code (1 atoms): 49 s on 8 vCPUs (AMD EPYC).", "the free atom in DD-PBE0, in our DFT code (1 atoms): 93 s on 8 vCPUs (AMD EPYC 9755).", "the guest's own crystal, relaxed in r²SCAN, in our DFT code (2 atoms): 19 s on 8 vCPUs (AMD EPYC).", "the guest's own crystal, relaxed in r²SCAN+rVV10, in our DFT code (2 atoms): 22 s on 8 vCPUs (AMD EPYC).", "the guest's own crystal, relaxed in PBEsol, in our DFT code (2 atoms): 13 s on 8 vCPUs (AMD EPYC)."]}